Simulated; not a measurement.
{"formula": "CsOs2O6", "space_group": "Fd-3m", "property": "sound speeds, the Debye temperature, and rough estimates of the thermal conductivity", "method": {"name": "Christoffel's equation for sound, starting from the crystal as relaxed in BLYP", "program": "dft", "run_in": "BLYP", "by_quantity": ["Debye temperature, longitudinal speed of sound, transverse speed of sound: BLYP, from the elastic constants"], "in_general": "The elastic constants, from strained cells in the ground state's own method, give the speeds and the Debye temperature. Cahill's model gives the conductivity of a glass, and Slack's formula a rough one for the crystal, with no scattering calculated and the anharmonicity guessed from Poisson's ratio. In our test on 51 measured crystals, with r²SCAN's elastic constants, Slack's was typically off by a factor of 2.6, either way. The ground state's own program gives the stresses. Our own scripts fit the elastic constants to them, and apply the published formulas."}, "structure": {"origin_choice": 2, "cell": {"a": 10.353}, "sites": [["Cs", "8a", 0.125, 0.125, 0.125], ["Os", "16d", 0.5, 0.5, 0.5], ["O", "48f", 0.4368, 0.125, 0.125]], "relaxed_in": "BLYP", "starting_structure": "a calculated one from the Materials Project"}, "values": {"longitudinal_sound_speed_of_a_polycrystal_in_km/s": 5.65, "shear_sound_speed_of_a_polycrystal_in_km/s": 3.31, "Debye_mean_of_the_sound_speeds_in_km/s": 3.66, "highest_sound_speed_in_any_direction_in_km/s": 5.78, "lowest_sound_speed_in_any_direction_in_km/s": 3.06, "acoustic_impedance_of_a_polycrystal_in_MRayl": 41.2, "Debye_temperature_from_the_elastic_constants_in_K": 438, "least_lattice_thermal_conductivity_at_300_K_by_Cahill's_model_in_W/(m_K)": 0.97, "lattice_thermal_conductivity_at_300_K_by_Slack's_formula_in_W/(m_K)": null}, "notes_on_the_results": {"notes": ["Sound, from the elastic constants by the DFT code's BLYP: in a polycrystal 5.65 km/s lengthwise and 3.31 in shear, from a bulk modulus of 126 GPa, a shear modulus of 79.8 GPa and a density of 7.29 g/cm³. Its acoustic impedance is 41.2 MRayl.", "The three waves' speeds in km/s are 5.46, 3.48 and 3.48 along a. Over all directions they range from 3.06 to 5.78.", "Debye temperature: 438 K, from a mean speed of 3.66 km/s, which is over the single crystal's directions and weights the slowest waves most.", "Cahill's model gives 0.97 W/(m K) at 300 K for the conductivity that its lattice would have as a glass, which is roughly the least that it could have.", "In BLYP it is a metal, whose electrons carry and scatter heat, so Slack's estimate is left out."]}, "run_times": {"this_calculation": ["BLYP relaxation in a fixed cell for the elastic constants, 2 runs (18 atoms, 10×10×10 k-mesh): 59 s (5 steps) and 98 s (6 steps) on 16 vCPUs (AMD EPYC)."]}}